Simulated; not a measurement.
{"material": "amorphous Ta₆₃Si₃₇ oxide", "family": "optical oxide films and glasses", "design": {"base": "Ta", "second": "Si", "second_percent": 37, "third": null, "third_percent": 0, "fourth": null, "fourth_percent": 0}, "nominal_atomic_percent": {"O": 69.83, "Si": 11.16, "Ta": 19.0}, "method": "One cell of this glass, which learned potentials quenched from the melt and DFT then relaxed. One cell's values scatter about the glass's. Springs kept the hot anions from pairing. So fast a quench leaves more disorder than a real glass has, and the composition may really crystallise or unmix. VASP then calculated the cells in r²SCAN+rVV10 at one k-point, without spin. A cell counts as relaxed if no force is over 0.15 eV/Å. A learned potential proposes how the ions follow a strain or a field, and directions in which it slides are pinned. That can leave one cell's modulus a fifth too high. The moduli are Voigt's averages, an upper bound. Neighbours are counted within 1.32 times the cation's usual distance to its three nearest anions, and their means are over the cations. The mean bond length averages each kind of bond's median. The formation energy is from the elements' crystals and molecules, whose runs had their own cutoff and k-meshes, with no correction. The electrons' responses are plain r²SCAN's. The spectrum is of independent electrons on a finer mesh, with the empty bands raised by HSE06's shift. Tauc's line is fitted where α is 30,000 to 200,000 per cm, and no gap is given where it ends well below the cells' lowest transitions. The index is at 633 nm, from ε∞ in a finite field, with that spectrum's dispersion.", "check_against_measurements": {"summary": "Against measurements on dense films and bulk glasses of oxides and oxynitrides, this method's mean error, and its root-mean-square error in a change, were: density 1% low and 5% (45 cases); Young's modulus 18% low and 21% (29 cases); index 1% high and 3% (34 cases); dielectric constant κ 3% low and 37% (76 cases); Tauc gap 13% low and 23% (31 cases, and 1 with no value). Over amorphous materials of all sorts, they were 1% high and 2% for 50 bond lengths, and 1% high and 13% for 53 coordination numbers. No formation energy or thermal conductivity was compared.", "properties": {"density": {"bar": "met", "least_change_taken_as_resolved": "12%"}, "Young's modulus": {"bar": "missed, with an error in a change of 21% (23% among films), against a bar of 11% and 64% for predicting no change", "least_change_taken_as_resolved": "26%"}, "refractive index": {"bar": "missed, with an error in a change of 4.1% among films, against a bar of 3.5% and 19% for predicting no change", "least_change_taken_as_resolved": "7%"}, "dielectric constant κ": {"bar": "missed, with an error in a change of 37% (45% among films), against a bar of 15% and 90% for predicting no change", "least_change_taken_as_resolved": "57%"}, "Tauc gap": {"bar": "missed, with an error in a change of 23%, against a bar of 9% and 39% for predicting no change", "least_change_taken_as_resolved": "26%"}, "mean bond length": {"bar": "missed, with an error in a change of 2.7% among films, against a bar of 2% and 22% for predicting no change", "least_change_taken_as_resolved": "4%"}, "mean coordination number": {"bar": "missed, with an error in a change of 13% (15% among films), against a bar of 10% and 69% for predicting no change", "least_change_taken_as_resolved": "17%"}}}, "atoms_in_the_cell": {"O": 67, "Si": 11, "Ta": 18}, "density_g_per_cm3": 5.456, "youngs_modulus_gpa": 71.02, "mean_coordination": 4.793, "mean_bond_length_angstrom": 1.833, "formation_energy_ev_per_atom": -3.008, "static_dielectric_constant": 10.755, "refractive_index": 1.853, "tauc_gap_ev": 4.947, "bulk_modulus_gpa": 47.89, "shear_modulus_gpa": 28.344, "electronic_dielectric_constant": 3.323, "hse06_gap_between_levels_at_gamma_ev": 4.882, "failures": [], "structure_from_the_learned_potential": {"cubic_cell_side_angstrom": 11.29, "positions_angstrom": {"O": [[0.382, 3.372, 10.766], [4.698, 7.519, 5.355], [7.527, 1.519, 5.959], [9.645, 7.161, 10.629], [0.809, 8.364, 0.303], [8.626, 3.633, 10.13], [5.373, 9.181, 8.882], [6.559, 3.575, 1.898], [7.769, 8.159, 1.11], [3.141, 8.568, 1.53], [6.864, 10.285, 10.957], [1.265, 3.019, 5.847], [3.904, 10.042, 6.388], [10.518, 7.604, 7.669], [0.158, 6.07, 4.307], [7.987, 6.005, 8.27], [2.694, 11.215, 1.71], [1.819, 6.276, 1.548], [9.982, 4.959, 0.907], [5.412, 8.175, 0.024], [3.818, 4.44, 6.374], [5.716, 1.098, 2.13], [6.282, 5.427, 6.311], [1.416, 3.476, 8.266], [8.043, 8.997, 8.905], [1.037, 0.757, 9.41], [8.125, 0.106, 2.469], [10.444, 2.217, 8.274], [7.793, 3.528, 4.27], [1.144, 10.896, 5.634], [10.01, 1.209, 10.906], [6.138, 3.447, 8.985], [8.067, 5.664, 2.652], [10.289, 10.178, 1.183], [5.595, 0.837, 9.211], [9.296, 2.405, 1.753], [8.859, 3.803, 6.739], [6.251, 11.1, 4.393], [8.371, 0.37, 8.908], [10.456, 0.07, 3.792], [6.011, 9.808, 2.112], [8.728, 6.465, 5.729], [2.932, 7.16, 10.572], [5.498, 5.935, 9.567], [10.043, 2.297, 5.34], [11.121, 5.217, 6.811], [8.567, 10.419, 5.448], [10.26, 7.624, 2.017], [2.614, 2.031, 0.2], [3.446, 1.374, 6.511], [3.235, 9.916, 3.881], [3.987, 7.504, 7.873], [5.747, 5.156, 3.729], [0.977, 9.33, 2.689], [2.728, 1.297, 3.94], [3.033, 5.615, 4.133], [1.393, 3.616, 2.76], [10.786, 8.617, 5.282], [10.565, 9.899, 9.711], [3.929, 2.955, 2.175], [10.445, 10.989, 7.283], [6.848, 7.908, 6.781], [6.443, 10.538, 7.001], [0.444, 1.374, 1.862], [5.274, 2.53, 11.21], [3.607, 2.623, 9.008], [7.486, 5.709, 11.239]], "Si": [[6.527, 9.104, 0.752], [11.169, 8.885, 1.559], [7.2, 11.231, 5.714], [5.143, 2.335, 9.621], [2.188, 7.594, 0.65], [8.463, 2.779, 5.538], [5.344, 2.552, 1.542], [2.544, 9.786, 2.434], [6.558, 11.187, 2.777], [7.454, 6.425, 6.773], [7.11, 4.457, 3.129]], "Ta": [[8.869, 6.575, 1.147], [10.535, 6.788, 5.906], [4.6, 7.503, 9.737], [2.768, 3.032, 6.958], [10.481, 10.462, 5.493], [1.506, 5.371, 3.162], [5.088, 8.724, 6.914], [9.896, 3.228, 0.172], [6.817, 10.66, 9.096], [10.304, 0.462, 9.153], [7.24, 4.888, 9.614], [9.705, 8.333, 9.222], [4.729, 5.689, 5.182], [2.292, 1.789, 2.139], [1.724, 2.366, 9.926], [2.873, 11.219, 5.245], [10.819, 3.318, 6.826], [9.976, 0.573, 2.05]]}}, "structure_relaxed_by_dft": {"cubic_cell_side_angstrom": 11.217, "positions_angstrom": {"O": [[0.438, 3.342, 10.729], [4.712, 7.533, 5.256], [7.413, 1.554, 6.02], [9.596, 7.115, 10.582], [0.79, 8.307, 0.289], [8.597, 3.602, 10.067], [5.329, 9.084, 8.841], [6.557, 3.508, 1.911], [7.71, 8.099, 1.151], [3.114, 8.459, 1.527], [6.778, 10.213, 10.938], [1.272, 3.026, 5.777], [3.819, 9.961, 6.406], [10.465, 7.595, 7.594], [0.172, 6.022, 4.262], [7.984, 6.041, 8.229], [2.706, 11.109, 1.676], [1.794, 6.171, 1.48], [9.97, 4.934, 0.905], [5.363, 8.061, 0.041], [3.805, 4.477, 6.354], [5.6, 1.069, 2.039], [6.257, 5.423, 6.287], [1.374, 3.422, 8.182], [7.98, 8.958, 8.868], [1.027, 0.724, 9.367], [8.02, 0.132, 2.441], [10.354, 2.231, 8.304], [7.78, 3.483, 4.285], [1.118, 10.911, 5.626], [9.919, 1.159, 10.924], [6.161, 3.388, 8.822], [8.058, 5.598, 2.663], [10.154, 10.068, 1.15], [5.494, 0.813, 9.185], [9.232, 2.444, 1.786], [8.827, 3.813, 6.745], [6.142, 11.109, 4.38], [8.281, 0.396, 8.913], [10.378, 0.079, 3.703], [5.917, 9.716, 2.149], [8.696, 6.411, 5.646], [2.876, 7.094, 10.451], [5.455, 5.805, 9.525], [9.974, 2.189, 5.414], [11.065, 5.213, 6.784], [8.478, 10.424, 5.403], [10.206, 7.546, 2.043], [2.693, 1.942, 0.158], [3.497, 1.393, 6.44], [3.205, 9.818, 3.881], [4.018, 7.377, 7.781], [5.734, 5.106, 3.709], [0.956, 9.28, 2.672], [2.739, 1.279, 3.882], [3.029, 5.568, 4.072], [1.354, 3.53, 2.725], [10.684, 8.624, 5.207], [10.509, 9.821, 9.66], [3.89, 2.99, 2.134], [10.339, 10.951, 7.26], [6.864, 7.913, 6.707], [6.361, 10.481, 6.979], [0.444, 1.327, 1.79], [5.279, 2.632, 11.095], [3.596, 2.664, 8.918], [7.453, 5.651, 11.16]], "Si": [[6.448, 9.016, 0.789], [11.078, 8.819, 1.55], [7.103, 11.207, 5.703], [5.132, 2.348, 9.52], [2.156, 7.509, 0.622], [8.417, 2.754, 5.579], [5.303, 2.564, 1.502], [2.53, 9.695, 2.42], [6.454, 11.13, 2.756], [7.444, 6.417, 6.714], [7.1, 4.395, 3.137]], "Ta": [[8.816, 6.522, 1.152], [10.495, 6.78, 5.833], [4.57, 7.393, 9.669], [2.786, 3.036, 6.897], [10.395, 10.47, 5.422], [1.493, 5.292, 3.111], [5.074, 8.671, 6.854], [9.861, 3.205, 0.183], [6.742, 10.579, 9.077], [10.223, 0.454, 9.096], [7.22, 4.847, 9.515], [9.643, 8.267, 9.159], [4.708, 5.689, 5.13], [2.287, 1.76, 2.088], [1.743, 2.328, 9.859], [2.865, 11.156, 5.218], [10.795, 3.319, 6.837], [9.865, 0.579, 1.949]]}}, "run_times": ["melt and quench on the learned potential PET-MAD-S 1.6 (with VASP's single points, to correct its pressure), 6 runs (96 to 103 atoms): 4,120 to 8,003 s each on 4 vCPUs (AMD EPYC, Intel Xeon).", "r²SCAN+rVV10 relaxation in VASP, 6 runs (96 to 103 atoms): 398 to 2,305 s each on 16 vCPUs (AMD EPYC).", "r²SCAN response to a field in VASP, 4 runs (96 to 103 atoms): 2,314 to 5,165 s each on 16 vCPUs (AMD EPYC).", "r²SCAN+rVV10 force constants in VASP, 4 runs (96 to 103 atoms): 467 to 1,002 s each on 16 vCPUs (AMD EPYC, Intel Xeon).", "r²SCAN+rVV10 elastic constants in VASP, 6 runs (96 to 103 atoms): 687 to 1,431 s each on 16 vCPUs (AMD EPYC, Intel Xeon).", "HSE06 levels in VASP, 4 runs (96 to 103 atoms): 182 to 307 s each on 16 vCPUs (AMD EPYC, Intel Xeon).", "r²SCAN optical spectrum in VASP, 4 runs (96 to 103 atoms): 480 to 1,192 s each on 16 vCPUs (AMD EPYC).", "r²SCAN response to a field in VASP (again, by damped steps, as the Born charges had missed their sum rule) (96 atoms): 3,139 s on 16 vCPUs (AMD EPYC)."]}